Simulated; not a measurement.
{"film": "amorphous In–Ga–Zn oxide (In:Ga:Zn = 1:4:1)", "defect": "two H in an oxygen vacancy", "method": "Plane-wave PAW DFT in VASP 6.6.1, with the potentials In_d, Ga_d_GW, Zn, O and H, at 450 eV, in a periodic amorphous cell of about 72 metal atoms, made self-consistent at the one k-point (¼, ¼, ¼). Each run begins with a rough one in PBEsol, which in a charged cell gives a BRMIX warning, as it starts from neutral atoms. Every run is a single point at a structure that r²SCAN relaxed in our DFT code, in a cell that a learned potential had quenched. A defect's structure is a minimum from a search about one site. It needn't be the lowest there, nor its charge the stable one. The cell has one defect for about 100 O, and a uniform background cancels any charge. Its O are matched to the perfect film's by the least movement, which also names any vacant site, and a distance from the defect is from the nearest of that site and its H. r²SCAN and LAK are meta-GGAs, and HSE06 is a screened hybrid. A quadrupole coupling, as NMR sees it, is C_Q = eQV_zz/h, where V_zz is the largest principal value in size of the electric field gradient at the nucleus, with the atoms at rest and no spin. η is that tensor's asymmetry, from 0 to 1, and near 1 the sign of C_Q means little. Q is 2.85783 for ²H, −25.58 for ¹⁷O, 772 for ¹¹⁵In, 107 for ⁷¹Ga and 122 for ⁶⁷Zn, in mb (Pyykkö, Mol. Phys. 116, 1328, 2018), the last good to 8%. The cores are frozen, so their polarisation is left out. The atoms described are any H, any hydroxyl's O, the nearest metal to any H on metal and, where electrons are trapped, the nearby metal or pair of metals whose spheres gain most s electrons in r²SCAN. Beside an H, those must also match the metals that hold the electrons in our DFT code. If that leaves no O or no metal, the most changed one is added, which is that within 4 Å whose 1s level the defect moves most, up or down. In, Ga and Zn count as bonded to O within 2.65, 2.35 and 2.5 Å, and to H within 2.45, 2.2 and 2.25, and H to O within 1.3.", "film's_making": "The film is modelled by 8 cubic, periodic and stoichiometric cells of 174 atoms, with no surface and no hydrogen of their own. A learned potential cooled each from a melt, at 10 K/ps from 1,900 to 700 K, at no pressure. r²SCAN relaxed the cells to zero pressure, though a cube keeps a shear stress of about 1 GPa, and aged them: it put a vacancy (neutral, and +2) or a proton at each O, or a hydride beside each metal atom, relaxed, undid that and relaxed again, and kept any form that was over 0.04 eV lower with no O–O or metal–metal bond. A wider search can still find lower ones. A sputtered or ALD film isn't made so, and its structure may differ.", "known_errors": "Against PySCF's r²SCAN with all electrons in 11 small molecules, the gradients at In, Ga and Zn were on average 10 to 12% too small with the usual potentials, and 2 to 4% with semicore ones, which free the next s and p shells. With either they were about 4% too small at O, and 3% too large at H. In four cells of amorphous InGaZnO₄, semicore potentials raised In's by 10%, Ga's by 9% and Zn's by 4%. No value here is corrected for that. In five defects' cells with the usual potentials, a cutoff of 600 eV or four k-points moved an element's in r²SCAN by under 1% on average. No larger cell was tried, and no second code has repeated a film.", "lab_check": "Against seven measured couplings of Zn, Ga and O in crystalline oxides and hydroxides, r²SCAN's median miss was 20%, which misses our bar of 15%, LAK's 20% and HSE06's 18%. r²SCAN's were 20 to 26% too small at three Ga, 43% at the one Zn, and up to 17% too large at three O. With semicore potentials, which we tried afterwards, its median miss was 18%. We found none at In or H, or in a film.", "series": "Quadrupole couplings: pairs of H in oxygen vacancies in amorphous In–Ga–Zn oxide (In:Ga:Zn = 1:4:1)", "cell": {"name": "cell 1, site 158", "atoms_with_no_defect": "In12 Ga48 Zn12 O102", "side_Å": 12.91, "film's_density_g/cm³": 5.53}, "charge": "0", "hydrogen_is": "two H on metals", "metals_about_the_vacant_site_in_the_perfect_film": "InGa2", "atoms_within_4_Å_of_the_defect_or_described_below,_by_their_numbers_in_this_cell,_xyz_in_Å": "the vacant site: -1.08 0.84 -0.09; H 173: 0.00 0.00 0.00; H 174: -1.48 1.14 -0.97; Ga 55: -2.88 0.54 -1.11; Ga 25: 1.24 0.79 -0.57; In 1: -1.71 0.65 2.28; Ga 51: 1.39 -0.76 1.89; O 115: -3.12 -0.16 0.98; O 146: 2.31 0.54 0.98; O 141: 0.80 1.18 -2.42; O 113: -3.44 1.19 -2.87; O 172: -0.33 -1.93 -1.91; O 82: -1.61 3.64 0.21; O 83: -0.32 -0.86 2.62; O 162: 2.10 -0.95 -1.62; O 132: -4.14 1.84 -0.38; O 96: 1.48 -2.28 0.87; O 145: -0.13 2.00 2.37; Ga 45: -0.02 3.32 1.07; O 85: 1.23 2.68 -0.16; O 110: -3.23 -1.28 -1.47; Ga 16: 0.46 -0.60 -2.94; Ga 13: 1.22 -2.69 -1.10; O 159: -1.29 -0.42 -3.72; Ga 53: -3.34 3.20 0.63; Ga 19: -2.24 1.08 -4.23; O 134: -3.19 2.25 2.27; Ga 49: -2.14 -1.93 -2.87; Ga 26: 0.61 2.41 -3.77; Zn 68: 2.63 2.12 1.93; Ga 36: -4.82 0.79 1.24", "nuclei": [{"nucleus": "²H of atom 173", "is": "an H on metal", "neighbours_(and_how_many_O_each_metal_has)": "Ga at 1.57 Å (4 O); nearest O at 2.56 and 2.74 Å; H at 2.10 Å", "C_Q_MHz": {"r²SCAN": 0.069, "LAK": 0.072, "HSE06": 0.07}, "η": {"r²SCAN": 0.08, "LAK": 0.08, "HSE06": 0.08}}, {"nucleus": "²H of atom 174", "is": "an H on metal", "neighbours_(and_how_many_O_each_metal_has)": "Ga at 1.53 Å (4 O); nearest O at 2.70 and 2.73 Å; H at 2.10 Å", "C_Q_MHz": {"r²SCAN": 0.083, "LAK": 0.087, "HSE06": 0.084}, "η": {"r²SCAN": 0.04, "LAK": 0.05, "HSE06": 0.05}}, {"nucleus": "¹⁷O of atom 162", "is": "the most changed O within 4 Å", "neighbours_(and_how_many_O_each_metal_has)": "Ga at 1.86 Å (4 O), Ga at 2.02 Å (6 O), Ga at 2.13 Å (5 O), Ga at 2.20 Å (4 O)", "from_the_defect_Å": 2.82, "in_the_perfect_film": "Ga at 1.81 Å (4 O), Ga at 1.94 Å (6 O), Ga at 1.98 Å (5 O)", "moved_from_there_Å": 0.22, "in_the_perfect_film_in_r²SCAN": {"C_Q_MHz": 4.16, "η": 0.93}, "C_Q_MHz": {"r²SCAN": -3.43, "LAK": -3.26, "HSE06": -3.54}, "η": {"r²SCAN": 0.99, "LAK": 0.99, "HSE06": 0.98}}, {"nucleus": "⁷¹Ga of atom 25", "is": "the nearest metal to an H on metal", "neighbours": "O at 1.89, 1.94, 1.94 and 2.20 Å; H at 1.57 Å; nearest metal Ga at 2.86 Å", "from_the_defect_Å": 1.57, "in_the_perfect_film": "O at 1.83, 1.84, 1.85 and 1.87 Å; nearest metal Ga at 3.00 Å", "moved_from_there_Å": 0.71, "in_the_perfect_film_in_r²SCAN": {"C_Q_MHz": 19.5, "η": 0.57}, "C_Q_MHz": {"r²SCAN": 24.5, "LAK": 24.5, "HSE06": 25.0}, "η": {"r²SCAN": 0.29, "LAK": 0.29, "HSE06": 0.28}}, {"nucleus": "⁷¹Ga of atom 55", "is": "the nearest metal to an H on metal", "neighbours": "O at 1.88, 1.95, 1.96 and 2.21 Å; H at 1.53 Å; nearest metal Ga at 3.05 Å", "from_the_defect_Å": 1.53, "in_the_perfect_film": "O at 1.87, 1.87, 1.95, 1.95 and 2.15 Å; nearest metal Ga at 3.06 Å", "moved_from_there_Å": 0.24, "in_the_perfect_film_in_r²SCAN": {"C_Q_MHz": 14.7, "η": 0.66}, "C_Q_MHz": {"r²SCAN": -28.6, "LAK": -28.5, "HSE06": -29.3}, "η": {"r²SCAN": 0.59, "LAK": 0.6, "HSE06": 0.6}}], "other_atoms_within_4_Å": {"columns": "the atom (and its neighbours), its distance from the defect in Å, C_Q in MHz in the perfect film in r²SCAN, the same here in r²SCAN, LAK and HSE06, and η here in r²SCAN", "rows": ["In 1 (5 O, was 6 O) 2.46 213 268 265 279 0.42", "Ga 51 (4 O) 2.46 18.4 27.2 27.2 27.8 0.29", "O 115 (In2Ga2) 2.51 2.33 -2.86 -2.59 -3.03 0.87", "O 146 (Ga2Zn) 2.56 5.69 4.55 4.29 4.65 0.04", "O 141 (Ga3) 2.70 5.79 5.65 5.30 5.85 0.82", "O 113 (InGa2) 2.73 5.30 4.62 4.18 4.88 0.64", "O 172 (Ga3) 2.74 4.50 5.43 5.13 5.61 0.40", "O 82 (Ga2Zn) 2.77 4.84 5.04 4.70 5.19 0.94", "O 83 (InGa2) 2.78 4.90 5.39 5.03 5.61 0.50", "O 132 (InGa3) 2.82 -2.14 2.56 2.44 2.61 0.91", "O 96 (InGa2) 2.86 5.64 5.85 5.47 6.07 0.60", "O 145 (InGa2) 2.88 3.87 4.16 3.94 4.30 0.36", "Ga 45 (4 O) 2.93 -15.0 -11.3 -11.4 -11.8 0.65", "O 85 (Ga3, was Ga3Zn) 2.95 3.20 4.09 3.80 4.30 0.22", "O 110 (InGa2) 3.02 5.88 5.84 5.37 6.10 0.23", "Ga 16 (5 O) 3.04 -19.1 -21.0 -21.1 -21.9 0.09", "Ga 13 (6 O) 3.15 -13.5 -17.6 -17.9 -18.2 0.99", "O 159 (Ga3) 3.16 4.90 4.87 4.52 5.05 0.58", "Ga 53 (4 O) 3.21 16.4 16.8 16.8 17.3 0.53", "Ga 19 (4 O) 3.35 14.3 -17.9 -18.0 18.6 0.99", "O 134 (InGa2) 3.47 3.84 3.85 3.68 3.97 0.64", "Ga 49 (5 O) 3.67 -13.9 -12.7 -12.8 -13.2 0.73", "Ga 26 (4 O) 3.71 9.2 9.1 9.2 9.6 0.33", "Zn 68 (3 O, was 4 O) 3.89 34.8 40.7 41.4 41.4 0.74", "Ga 36 (5 O) 3.97 -12.7 -10.3 -10.5 -10.8 0.84"]}, "run_times": ["r²SCAN ground state, with core levels and field gradients, in VASP, 2 runs (174 to 175 atoms): 453 to 799 s each on 16 vCPUs (AMD EPYC).", "LAK ground state, with core levels and field gradients, in VASP (175 atoms): 1,189 s on 16 vCPUs (AMD EPYC).", "HSE06 ground state, with core levels and field gradients, in VASP (175 atoms): 3,347 s on 16 vCPUs (AMD EPYC)."]}